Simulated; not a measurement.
{"formula": "C8H7BrO2", "space_group": "P2_1", "property": "orbital make-up of the electronic states", "method": {"name": "r²SCAN+rVV10, with Löwdin's projections of the states", "program": "our DFT code", "known_error": "In our tests on 61 crystals, our DFT code and VASP agreed within 0.05 eV on a centre and 1 point on a share nine times in ten, but another choice of orbitals often changes a share by 10 to 60% of itself, and typically moves a centre by 0.1 eV, or by 0.3 for an early metal's d and 0.7 for a metal's p."}, "notes": ["Our DFT code projects the states on free atoms' orbitals, made orthogonal by Löwdin's method, and our own script averages over energy, so counts and shares are approximate.", "A shell's centre is the mean energy of the middle 80% of its filled states, over all its element's atoms, and its marks are the means around their 10% and 90% points. Its count includes its share of the bonds, so a formally empty shell has one too.", "What a shell has below the lowest energy that is counted, as in the 2s bands of N, O and F, is left out, so its count can be short.", "Energies are from the valence-band top, and states are counted down to −12 eV. A shell may have gaps between its marks, so its centre is a mean and needn't be a level. Weight in a distant band can pull a mark far out, and the centre too.", "The shares of the highest filled and the lowest empty state are means over any states that are degenerate with them. Those within 0.3 eV can differ, since a flatter band nearby can outweigh that state.", "The rest of the states lies in shells that aren't named, such as most elements' outer s, or in no orbital, as between the atoms.", "These states are calculated without spin–orbit coupling, which would split Br 4p.", "The remaining notes are on the crystal's structure and ground state.", "In a crystal of molecules, the gap in r²SCAN+rVV10 was typically 35 to 45% narrower than by G₀W₀ in our tests."], "structure": {"cell": {"a": 4.548, "b": 5.292, "c": 15.357, "beta": 94.69}, "sites": [["C", "2a", 0.0186, 0, 0.2589], ["C", "2a", 0.0588, 0.8503, 0.333], ["C", "2a", 0.0931, 0.1247, 0.659], ["C", "2a", 0.1883, 0.4274, 0.8077], ["C", "2a", 0.2979, 0.0537, 0.7264], ["C", "2a", 0.3496, 0.8132, 0.0567], ["C", "2a", 0.3504, 0.2048, 0.8007], ["C", "2a", 0.4194, 0.6301, 0.1307], ["H", "2a", 0.0142, 0.8617, 0.9708], ["H", "2a", 0.0566, 0.0098, 0.6008], ["H", "2a", 0.1431, 0.1722, 0.2525], ["H", "2a", 0.2195, 0.5469, 0.8651], ["H", "2a", 0.2952, 0.9972, 0.0839], ["H", "2a", 0.4224, 0.8807, 0.7211], ["H", "2a", 0.4472, 0.3398, 0.9765], ["O", "2a", 0.1189, 0.7192, -0.0005], ["O", "2a", 0.2885, 0.428, 0.1328], ["Br", "2a", 0.3186, 0.9678, 0.4274]], "relaxed_in": "r²SCAN+rVV10", "starting_structure": "a measured one from the Crystallography Open Database"}, "values": {"filled_shells": {"C 2p": {"electrons_per_atom": 2.7, "centre_eV": -4.67, "lower_mark_eV": -9.0, "upper_mark_eV": -0.8}, "H 1s": {"electrons_per_atom": 0.6, "centre_eV": -5.49, "lower_mark_eV": -9.3, "upper_mark_eV": -2.3}, "O 2p": {"electrons_per_atom": 4.6, "centre_eV": -3.45, "lower_mark_eV": -7.4, "upper_mark_eV": -0.5}, "Br 4p": {"electrons_per_atom": 5.0, "centre_eV": -2.14, "lower_mark_eV": -5.3, "upper_mark_eV": -0.6}}, "shares_within_0.3_eV_of_the_valence_band_top_percent": {"C 2p": 55, "Br 4p": 26, "O 2p": 16, "H 1s": 1, "the rest": 1}, "shares_within_0.3_eV_of_the_conduction_band_bottom_percent": {"C 2p": 73, "O 2p": 17, "H 1s": 4, "Br 4p": 2, "the rest": 4}, "shares_of_the_highest_filled_state_percent": {"C 2p": 59, "Br 4p": 32, "O 2p": 7, "H 1s": 1, "the rest": 1}, "shares_of_the_lowest_empty_state_percent": {"C 2p": 74, "O 2p": 16, "H 1s": 3, "Br 4p": 3, "the rest": 3}}, "ground_state": {"method": "r²SCAN+rVV10", "program": "our DFT code", "energy_above_hull_meV_per_atom": 235, "magnetic_order": "none"}, "notes_on_the_results": {"notes": ["The remaining notes are on the crystal's structure and ground state.", "Its volume ends 7% smaller than in the measured structure from which it began. The calculation leaves out thermal and zero-point expansion."]}, "run_times": {"this_property": ["Our DFT code, r²SCAN+rVV10 single point with density of states (36 atoms, 90 k-points, 528-point k-mesh for the density of states): 88 s on 16 vCPUs (AMD EPYC)."]}}